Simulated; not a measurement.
{"formula": "LaZnSbO", "space_group": "P4/nmm", "property": "effective masses", "method": {"name": "r²SCAN without spin–orbit coupling or phonons, as the bare bands' conductivity masses, averaged over each edge's carriers at 300 K", "program": "The DFT code and BoltzTraP2 26.3.1"}, "notes": ["A carrier's mass is the harmonic mean over directions.", "The distance to the next band is the least at one k-point, among the states within 0.1 eV of the edge.", "Spin–orbit coupling on its heavy atoms can change the masses markedly.", "The remaining notes are on the crystal's structure and ground state.", "With spin–orbit coupling a gap in r²SCAN is usually too narrow, so it needn't be nearer the real one than the gap without."], "caution": "Some of these results are doubtful; see the notes after them.", "structure": {"origin_choice": 2, "cell": {"a": 4.227, "c": 9.605}, "sites": [["La", "2c", 0.25, 0.25, 0.3797], ["Zn", "2a", 0.75, 0.25, 0], ["Sb", "2c", 0.25, 0.25, 0.8226], ["O", "2b", 0.75, 0.25, 0.5]], "relaxed_in": "r²SCAN", "starting_structure": "a calculated one from the Materials Project"}, "values": {"electron_mass_mₑ": 0.19, "electron_masses_by_direction_mₑ": {"in the ab plane": 0.13, "along c": 2.1}, "electron_density_of_states_mass_mₑ": 0.31, "effective_density_of_conduction_states_at_300_K_per_cm3": 4.4e+18, "conduction_bottom_at": "Γ", "distance_to_the_next_conduction_band_eV": 1.23, "hole_mass_mₑ": 0.35, "hole_masses_by_direction_mₑ": {"in the ab plane": 0.25, "along c": 1.8}, "hole_density_of_states_mass_mₑ": 1.7, "effective_density_of_valence_states_at_300_K_per_cm3": 5.8e+19, "valence_top_at": "Γ", "distance_to_the_next_valence_band_eV": 0.0}, "ground_state": {"method": "r²SCAN", "program": "dft", "energy_above_hull_meV_per_atom": 0, "magnetic_order": "none"}, "notes_on_the_results": {"notes": ["Two bands meet at the valence top.", "The remaining notes are on the crystal's structure and ground state.", "In r²SCAN, a gap as narrow as this crystal's is often half the real one, or less."], "on_the_method": {"known_error": "Spin–orbit coupling takes much of this crystal's gap, so these masses can be far off, which our tests don't cover."}}, "run_times": {"this_property": ["r²SCAN single point with band energies, 3 runs (8 atoms, 128 k-points): from 4 s (bands at 1 k-point) to 9 s (bands at 115 k-points) on 4 vCPUs (AMD EPYC), summing to 20 s.", "r²SCAN single point with band energies, 4 runs (8 atoms, 128 k-points): from 6 s (bands at 247 k-points) to 30 s (bands at 320 k-points) on 16 vCPUs, summing to 50 s.", "BoltzTraP2, band interpolation and Boltzmann transport (8 atoms, 3 bands, 621 irreducible k-points): 14 s on 4 vCPUs (Intel Xeon).", "Together these used 16 vCPU-minutes."]}}